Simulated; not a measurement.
{"material": "amorphous Si₈₈H₁₂ at 2.099 g/cm³", "nominal_atomic_percent": {"H": 12.0, "Si": 88.0}, "how_its_cells_were_made": "Learned potentials (NEPs) cooled 6 melts of about 109 atoms (starting temperature 2000 to 2400 K) at 4.9 to 83 K/ps, at the stated density. Of several coolings of each, the amorphous one of lowest energy was annealed by the learned potential PET-MAD. The amorphous ones were 6 from NEP89. VASP, in r²SCAN+rVV10 without spin, then relaxed each glass's atoms at 0 K. Springs hindered gas molecules from forming while it was hot. The density is an input. So fast a quench leaves far more dangling bonds than a real film has, and the composition may really crystallise or unmix.", "cell": "Number 1 of 6. One cell's values scatter about the glass's.", "atoms_in_the_cell": {"H": 14, "Si": 98}, "structure": {"method": "A learned potential's quench, last relaxed in r²SCAN+rVV10 by our DFT code.", "cubic_cell_side_angstrom": 12.983, "positions_angstrom": {"H": [[10.77, 4.79, 12.26], [1.45, 1.65, 4.55], [10.38, 1.85, 4.75], [1.47, 1.62, 8.85], [5.2, 1.32, 1.28], [12.67, 2.92, 4.48], [0.67, 3.68, 3.12], [9.58, 3.46, 2.13], [7.23, 2.41, 3.47], [8.83, 1.68, 0.69], [9.94, 12.77, 0.51], [8.58, 3.68, 12.36], [0.22, 12.24, 5.14], [9.4, 12.82, 2.84]], "Si": [[11.01, 6.69, 8.41], [7.77, 6.99, 11.41], [3.0, 5.94, 11.78], [0.06, 1.17, 8.66], [6.31, 6.61, 0.34], [11.7, 9.52, 5.69], [12.67, 12.18, 12.05], [6.16, 11.9, 8.76], [0.05, 11.82, 8.34], [4.57, 5.02, 0.23], [3.39, 4.62, 2.26], [10.08, 1.54, 6.19], [6.51, 2.12, 6.6], [9.88, 7.76, 12.16], [5.4, 0.81, 9.77], [2.99, 6.08, 5.66], [2.88, 6.64, 3.38], [8.59, 5.21, 5.91], [6.25, 2.99, 4.45], [6.77, 11.03, 3.19], [10.42, 11.7, 12.58], [12.09, 1.31, 10.82], [4.06, 1.08, 2.22], [4.14, 10.65, 8.81], [1.69, 7.72, 6.66], [10.76, 5.84, 0.39], [10.01, 9.63, 2.69], [11.13, 8.34, 10.12], [2.23, 9.79, 5.67], [4.49, 8.39, 3.0], [4.76, 9.04, 10.33], [7.09, 10.44, 0.94], [12.31, 9.22, 3.28], [1.67, 9.28, 0.15], [4.3, 10.14, 6.61], [3.17, 0.49, 6.95], [4.6, 12.05, 3.44], [0.02, 5.8, 1.08], [12.35, 7.46, 6.6], [2.01, 4.66, 8.73], [9.44, 4.94, 2.16], [6.64, 5.28, 4.62], [9.73, 1.44, 10.47], [5.42, 8.72, 0.86], [1.15, 10.46, 2.13], [1.94, 4.09, 6.4], [4.64, 2.03, 7.97], [12.74, 3.89, 5.6], [8.99, 11.66, 3.7], [3.06, 10.2, 3.48], [0.95, 10.35, 11.15], [7.87, 8.81, 7.82], [1.15, 7.12, 12.51], [2.01, 1.61, 1.09], [8.76, 6.63, 7.77], [3.71, 11.93, 12.59], [4.82, 12.24, 5.75], [6.55, 8.89, 4.19], [9.39, 9.77, 0.44], [5.51, 5.59, 8.64], [12.14, 6.01, 4.83], [7.71, 5.46, 9.57], [5.25, 6.28, 6.33], [0.43, 7.02, 3.09], [6.13, 12.17, 12.55], [2.11, 11.58, 9.53], [9.76, 10.25, 7.03], [7.31, 11.21, 10.64], [4.09, 2.86, 3.68], [1.9, 7.09, 8.88], [11.2, 4.35, 9.0], [7.43, 6.11, 2.38], [6.37, 1.48, 11.79], [8.52, 2.19, 12.31], [11.8, 2.69, 7.37], [7.11, 8.93, 10.17], [10.93, 10.63, 9.07], [6.89, 12.77, 6.67], [4.22, 3.82, 9.36], [9.1, 12.28, 6.0], [1.23, 3.79, 1.75], [1.41, 12.37, 0.72], [9.04, 3.45, 9.24], [12.45, 3.62, 10.87], [3.29, 0.24, 10.68], [0.44, 8.11, 10.49], [3.99, 6.93, 9.88], [0.37, 11.14, 6.15], [5.98, 8.55, 6.39], [4.74, 3.19, 11.75], [9.49, 12.04, 10.44], [3.86, 9.63, 12.41], [1.69, 4.09, 11.02], [8.54, 3.11, 6.98], [8.6, 7.87, 3.47], [9.94, 6.01, 4.2], [2.67, 2.14, 11.89], [2.63, 2.1, 5.36]]}}, "density": {"method": "It's an input.", "g_per_cm3": 2.1}, "pressure": {"method": "The static pressure at that density, in r²SCAN+rVV10 by our DFT code.", "known_error": "It was within 1.5 GPa of VASP's in 19 films. It depends on the quench, and isn't a prediction of a deposited film's stress.", "gpa": -0.8}, "thermal_conductivity": {"method": "Calculated by the harmonic theory of Allen and Feldman, in r²SCAN+rVV10 without spin, by our plane-wave PAW DFT code. That relaxed the cell's atoms again at its volume, to 0.003 eV/Å, and found its force constants by perturbation theory, at 500 eV and the k-point (¼, ¼, ¼). They were interpolated to 4×4×4 wavevectors. The long-ranged forces of the Born charges are left out in this cell, where the filled and empty levels at that k-point, which may be a defect's, lie within 0.5 eV, and the levels there are smeared by 0.05 eV. A mode's diffusivity sums its couplings to the others by the heat flux, and we gave that sum's delta function a Gaussian's standard deviation of 1.1 meV, which is four spacings of the lower half of the modes. The modes have Bose–Einstein statistics, and the structure is frozen at every temperature. Anharmonicity, the long free paths of sound waves, any electrons' heat and a film's interfaces are left out.", "known_error": "It failed its check, and can read far too low. For 17 films of silicon nitride, silicon and carbon at room temperature, it gave a median 0.7 of the measured value, and 0.4 to 1.0 for eight in ten. It told them apart no better than one constant does. Hydrogenated silicon came out at a third of the measured value, and a bulk diamond-like carbon at under a tenth. Three carbon films read 0.8 to 1.5 at room temperature, and 0.4 to 0.9 at 100 K.", "cautions": ["Some of these results are doubtful; see the notes after them."], "at_300_k_w_per_m_k": 0.679, "along_x_y_and_z_at_300_k_w_per_m_k": [0.694, 0.702, 0.642], "by_temperature_w_per_m_k": {"100 K": 0.41, "150 K": 0.537, "200 K": 0.61, "250 K": 0.652, "300 K": 0.679, "400 K": 0.708, "500 K": 0.723, "600 K": 0.731}, "notes_on_the_results": {"cautions": ["In this cell, halving or doubling the Gaussian changes the value at 100 K by 13%."]}}, "run_times": ["r²SCAN+rVV10 relaxation, perturbation theory and Allen–Feldman sums in our DFT code (112 atoms): 1,726 s on 16 vCPUs (AMD EPYC)."]}